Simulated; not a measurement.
{"formula": "Cu4PtO5", "space_group": "P2/m", "property": "magnetic ground state among collinear orders", "method": {"name": "r²SCAN+U (U = 3 eV on Cu)", "program": "dft", "known_error": "It can choose the wrong order, or give one to a crystal that really has none, and on three antiferromagnets of divalent Cu in our tests, r²SCAN with a U made the strongest coupling 1.3 to 1.9 times the measured one. Its competing phases and elements may have used one too. Put on one zero, their energies agreed within 0.13 meV per atom in nine of ten, but about one magnetic run in fifty ended in another state."}, "notes": ["The moments are spins alone, and a site's is that within a sphere whose radius is about 0.4 of its atom's shortest bond.", "A label such as Cu1 counts that element's sites, in the structure's order.", "The values with spin–orbit coupling rest on a further run, with no atom moved and the spins started along c. All the others leave it out.", "In our tests on ten oxides and oxychlorides of divalent Cu, the gap in r²SCAN with a U missed measured ones by 0.4 eV on average, and was from 1.0 too narrow to 0.4 too wide.", "Where Cu is beyond divalent, the gap and the moments can be false: r²SCAN with a U gave both to LaCuO₃, whose films are paramagnetic metals (Wang et al., arXiv:2504.07369, 2025)."], "caution": "Some of these results are doubtful; see the notes after them.", "structure": {"cell": {"a": 4.232, "b": 5.186, "c": 10.436, "beta": 100.76}, "sites": [["Cu", "1a", 0, 0, 0], ["Cu", "1e", 0.5, 0.5, 0], ["Cu", "2m", 0.1968, 0, 0.3949], ["Cu", "2m", 0.4098, 0, 0.8089], ["Cu", "2n", 0.0696, 0.5, 0.1993], ["Pt", "2n", 0.3091, 0.5, 0.6064], ["O", "2k", 0, 0.245, 0.5], ["O", "4o", 0.2068, 0.2492, 0.9047], ["O", "4o", 0.385, 0.2476, 0.2898]], "relaxed_in": "r²SCAN+U (U = 3 eV on Cu)", "starting_structure": "a calculated one from the Materials Project"}, "values": {"magnetic_order": "ferrimagnetic", "kind_of_order_is_decided_in_this_method": true, "net_moment_μB_per_formula_unit": 0.0, "site_moments_μB": {"Cu1": 0.63, "Cu2": -0.64, "Cu3": [0.56, -0.56], "Cu4": [0.6, -0.6], "Cu5": [0.67, -0.67], "O3": [0.07, -0.07]}, "with_spin_orbit": {"sizes_of_spin_moments_μB": {"Cu": {"from": 0.56, "to": 0.66}}}, "without_it_on_the_same_k_points": {"sizes_of_spin_moments_μB": {"Cu": {"from": 0.56, "to": 0.67}}}, "list_of_orders": [{"order": "the ground state's order (spins opposed in half of the Cu2–Cu5 pairs at 2.88 Å, half of the bridged Cu1–Cu4 pairs at 2.89 Å, all of the Cu3–Cu4 pairs at 2.92 Å and all of the Cu1–Cu2 pairs at 3.33 Å)", "energy_meV_per_magnetic_atom": -32}, {"order": "spins opposed in half of the Cu2–Cu5 pairs at 2.88 Å, half of the bridged Cu1–Cu4 pairs at 2.89 Å, half of the Cu3–Cu4 pairs at 2.92 Å and all of the Cu1–Cu2 pairs at 3.33 Å", "energy_meV_per_magnetic_atom": -31}, {"order": "spins opposed in half of the Cu2–Cu5 pairs at 2.88 Å, half of the bridged Cu1–Cu4 pairs at 2.89 Å, all of the Cu3–Cu4 pairs at 2.92 Å and none of the Cu1–Cu2 pairs at 3.33 Å", "energy_meV_per_magnetic_atom": -29}, {"order": "spins opposed in all of the Cu2–Cu5 pairs at 2.88 Å, none of the bridged Cu1–Cu4 pairs at 2.89 Å, all of the Cu3–Cu4 pairs at 2.92 Å and none of the Cu1–Cu2 pairs at 3.33 Å", "energy_meV_per_magnetic_atom": -21}, {"order": "parallel spins", "energy_meV_per_magnetic_atom": 0}]}, "ground_state": {"method": "r²SCAN+U", "program": "dft", "energy_above_hull_meV_per_atom": 15}, "notes_on_the_results": {"notes": ["By their coarse meshes of k-points, the list's energies can be several meV off.", "Its opposed Cu moments are equal, as in an antiferromagnet, and it counts as ferrimagnetic only because no symmetry relates their sites. Spins are opposed in half of the Cu2–Cu5 pairs at 2.87 Å and in half of the Cu1–Cu4 pairs at 2.88 Å.", "This is the lowest state found from 17 collinear starts. The list's distances and energies, per Cu, are from rougher runs with fewer k-points, on the structure relaxed from parallel spins. With the two compared states relaxed and with the full k-points, this state lies 34 meV per Cu below parallel spins. The list leaves out further states, from −25 up. In the list, the state at 0 is a metal.", "In its magnetic order, a distortion shifts atoms by up to 0.01 Å, which is averaged out in the structure that is given.", "The electrons with a U may settle in several states, and this is the lowest that a search found in this cell."]}}